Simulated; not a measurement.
{"formula": "LaAcSn6", "space_group": "P4/mmm", "property": "plasma frequency and Fermi velocity", "method": {"name": "r²SCAN", "program": "The DFT code and BoltzTraP2 26.3.1", "known_error": "In our tests on 28 metals, its plasma frequencies missed the measured ones by 13% in the median and were mostly too high, most of all in the magnets Fe and FeSn, at 1.7 and 2.6 times the measured."}, "notes": ["BoltzTraP2 interpolated the bands from 1470 irreducible k-points. The sums over the Fermi surface are at 300 K, without spin–orbit coupling. The plasma frequency is Drude's, unscreened. All electrons are taken to have one mean free path λ, which isn't calculated. Correlations that make electrons heavier are left out.", "The remaining notes are on the crystal's structure and ground state.", "r²SCAN puts grey tin, the reference for Sn, about 0.1 eV per atom too far below white tin, the metal (against the real difference in Mehl et al., arXiv:2010.07168). So a metal's formation energy can be about 0.1 eV too high for each Sn atom, as our fit to measured intermetallics also finds, with a wide scatter. That changes its energy above the hull only where elemental Sn is a competing phase."], "structure": {"cell": {"a": 4.864, "c": 9.687}, "sites": [["La", "1a", 0, 0, 0], ["Ac", "1b", 0, 0, 0.5], ["Sn", "1c", 0.5, 0.5, 0], ["Sn", "1d", 0.5, 0.5, 0.5], ["Sn", "4i", 0, 0.5, 0.2443]], "relaxed_in": "r²SCAN", "starting_structure": "a calculated one from the Alexandria database"}, "values": {"plasma_frequency_eV": 6.64, "rms_fermi_velocity_1e5_m_per_s": 8.92, "resistivity_times_mean_free_path_1e-16_ohm_m2": 11.0, "lowest_plasma_frequency_eV": 6.53, "highest_plasma_frequency_eV": 6.86, "resistivity_times_mean_free_path_along_best_axis_1e-16_ohm_m2": 10.5, "resistivity_times_mean_free_path_along_worst_axis_1e-16_ohm_m2": 11.3}, "ground_state": {"method": "r²SCAN", "program": "dft", "energy_above_hull_meV_per_atom": 8, "magnetic_order": "none"}, "notes_on_the_results": {"notes": ["The plasma frequency is 6.53 eV in the ab plane and 6.86 along c, with a root mean square of 6.64. On their own k-mesh, these sums have 0.61 states per eV and atom at the Fermi level.", "The resistivity times λ is 11.3 × 10⁻¹⁶ Ω m² in the ab plane and 10.5 along c, with a harmonic mean of 11.0."]}, "run_times": {"this_property": ["r²SCAN single point with band energies, 2 runs (8 atoms, 192 k-points): 16 s (bands at 42 k-points) and 23 s (bands at 105 k-points) on 4 vCPUs (AMD EPYC).", "r²SCAN single point with band energies, 7 runs (8 atoms, 192 k-points): from 11 s (bands at 320 k-points) to 45 s (bands at 1,470 k-points) on 16 vCPUs, summing to 3.0 min.", "BoltzTraP2, band interpolation and Boltzmann transport, 5 runs (8 atoms): from 6 s (6 bands, 42 irreducible k-points) to 22 s (7 bands, 1,470 irreducible k-points) on 4 vCPUs (AMD EPYC), summing to 63 s.", "Together these used 54 vCPU-minutes."]}}